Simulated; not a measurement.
{"formula": "YNbO4", "space_group": "I4_1/a", "property": "band gap under pressure", "method": {"name": "r²SCAN, from cells of slightly less and more volume with the shape and atoms relaxed, at 0 K", "program": "dft", "known_error": "In our tests of r²SCAN on nine mostly stiff crystals without moments, the gap's dE/d ln V was on average 1.0 eV from the measured one and its dE/dP 7 meV per GPa, though a soft crystal's error per GPa can be many times that."}, "notes": ["The remaining notes are on the crystal's structure and ground state.", "A measured crystal that otherwise matches it is reported with a distortion to a lower symmetry, which the calculated one lacks.", "In a wide-gap oxide of Ti, V, Nb, Ta, Mo or W, the gap in r²SCAN is typically 0 to 15% below the measured edge of absorption, by our tests."], "caution": "Some of these results are doubtful; see the notes after them.", "structure": {"origin_choice": 2, "cell": {"a": 5.198, "c": 10.983}, "sites": [["Y", "4a", 0, 0.25, 0.125], ["Nb", "4b", 0, 0.25, 0.625], ["O", "16f", 0.1774, 0, 0.2853]], "relaxed_in": "r²SCAN", "starting_structure": "a calculated one from the Materials Project"}, "values": {"gap_slope_with_pressure_meV_per_GPa": -0.1, "gap_slope_with_log_volume_eV": 0.02, "least_direct_gap_slope_with_log_volume_eV": -0.8, "hydrostatic_bulk_modulus_GPa": 139}, "ground_state": {"method": "r²SCAN", "program": "dft", "energy_above_hull_meV_per_atom": 0, "band_gap_eV": 4.36, "magnetic_order": "none"}, "notes_on_the_results": {"notes": ["With 2% less and more volume (steps of 0.02 in ln V), and the shape and atoms relaxed, the pressure changes by +2.89 and −2.65 GPa, which is a bulk modulus of 139 GPa. Each 1% of volume changes a by 0.27% and c by 0.46%.", "The r²SCAN gap changes by −1 meV when squeezed and by 0 meV when stretched, so dE/d ln V is 0.02 eV and dE/dP is −0.1 meV per GPa.", "The least direct gap changes by +16 meV when squeezed and by −16 meV when stretched, so its dE/d ln V is −0.80 eV and its dE/dP is 5.8 meV per GPa.", "In this method a strain lowers the structure's energy, so it is mechanically unstable, and these results are for it with its symmetry kept.", "A slope of under 1 eV in the volume is within the method's error, so even its sign is unsure."]}, "run_times": {"this_property": ["r²SCAN relaxation in a fixed cell, 5 runs (12 atoms, 245 k-points): from 3 s (1 step) to 9 s (4 steps) on 16 vCPUs (AMD EPYC), summing to 29 s.", "r²SCAN single point with band energies, 3 runs (12 atoms, 75 k-points, bands at 28 k-points): 3 s each on 4 vCPUs (AMD EPYC), summing to 9 s.", "Together these used 8.3 vCPU-minutes."]}}